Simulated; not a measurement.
{"formula": "CdIn2Te4", "space_group": "I-4", "property": "the band gap as a Kohn–Sham gap plus an explicit derivative discontinuity", "method": {"name": "the GLLB-SC potential, starting from the crystal as relaxed in r²SCAN+rVV10", "program": "GPAW 26.7.0", "run_in": "GLLB-SC", "in_general": "Kuisma and colleagues' potential (2010) models exact exchange, and jumps when an electron is added. It runs self-consistently on the ground state's structure, in any antiferromagnetic order, without spin–orbit coupling. Against measured gaps (Tran and Blaha's list, 2017), at measured cells, ours err by 0.35 eV without bias for 29 common s–p semiconductors. They average 0.8 eV too high for 19 wide-gap insulators, and 0.9 too low for four copper(I) compounds. GPAW gives the levels and the discontinuity, and our own scripts find the band edges. Any check in JDFTx uses pseudopotentials from an atomic solver of our own, since it can't read GPAW's files."}, "values": {"band_gap_in_GLLB-SC_in_eV": 1.65, "excess_of_the_least_direct_gap_over_the_band_gap_in_GLLB-SC_in_eV": 0}, "structure": {"cell": {"a": 6.292, "c": 12.475}, "sites": [["Cd", "2a", 0, 0, 0], ["In", "2b", 0, 0, 0.5], ["In", "2c", 0, 0.5, 0.25], ["Te", "8g", 0.2236, 0.2721, 0.6376]], "relaxed_in": "r²SCAN+rVV10", "starting_structure": "a measured one from the Crystallography Open Database"}, "notes_on_the_results": {"notes": ["Band gap in GLLB-SC, by GPAW, on the structure that r²SCAN+rVV10 gave: 1.65 eV, direct, at Γ.", "The Kohn–Sham levels lie 1.17 eV apart, and the derivative discontinuity raises the empty ones by 0.49 eV.", "Band gap in r²SCAN+rVV10 itself, by our DFT code in the ground state: 1.34 eV, direct, at Γ."]}, "run_times": {"this_calculation": ["GPAW, GLLB-SC ground state and band-edge search (7 atoms, 36 k-points): 3.1 min on 16 vCPUs (Intel Xeon)."]}}